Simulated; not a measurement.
{"formula": "LaRh6SiSb3", "space_group": "P-6m2", "property": "electric field gradients and quadrupole couplings", "method": {"name": "r²SCAN", "program": "dft", "known_error": "In our tests on 74 crystals, 83 quadrupole couplings of various elements lay typically 10% from the measured ones, and within 25% four times in five, though small ones can be far off."}, "notes": ["The gradients are for atoms at rest. Vzz is the tensor's principal value of largest size. A coupling is the size of eQVzz/h, for the isotope's tabulated quadrupole moment Q (Stone, IAEA, INDC(NDS)-0833, 2021). A site's number counts its element's sites in the structure's order.", "Spin–orbit coupling is left out, which can move the gradients at and beside Sb. In our tests it moved some heavy elements' by next to nothing, and Bi's in Bi₂Se₃ by over half."], "caution": "Some of these results are doubtful; see the notes after them.", "structure": {"cell": {"a": 7.443, "c": 4}, "sites": [["La", "1a", 0, 0, 0], ["Rh", "3j", 0.5241, 0.4759, 0], ["Rh", "3k", 0.2095, 0.7905, 0.5], ["Si", "1c", "1/3", "2/3", 0], ["Sb", "3k", 0.807, 0.193, 0.5]], "relaxed_in": "r²SCAN", "starting_structure": "a calculated one from the Open Quantum Materials Database"}, "values": {"sites": {"La": {"Vzz_1e21_V_per_m2": -4.05, "asymmetry": 0.0, "isotope": "139La", "quadrupole_coupling_size_MHz": 20.2, "highest_NQR_line_MHz": 4.33}, "Rh1": {"Vzz_1e21_V_per_m2": 0.6, "asymmetry": 0.27}, "Rh2": {"Vzz_1e21_V_per_m2": -0.6, "asymmetry": 0.83}, "Si": {"Vzz_1e21_V_per_m2": -0.09, "asymmetry": 0.0}, "Sb": {"Vzz_1e21_V_per_m2": 11.1, "asymmetry": 0.42, "Vzz_axis": "at right angles to c", "isotope": "121Sb", "quadrupole_coupling_size_MHz": 145, "highest_NQR_line_MHz": 42.1}}}, "ground_state": {"method": "r²SCAN", "program": "dft", "energy_above_hull_meV_per_atom": 7, "magnetic_order": "none"}, "notes_on_the_results": {"notes": ["By Löwdin's projections, Sb's p orbital along the axis of Vzz holds 1.03 electrons, and the two across it 1.14 each on average. These counts move charge from anions to cations, so they compare only between sites with like neighbours, and to about 0.03 electron. In our tests an imbalance of under 0.2 electron followed the gradient poorly.", "At La, Rh1, Rh2 and Si, a coarser mesh of k-points may change the gradient by up to a quarter, or by 0.04 × 10²¹ V/m² where it is small.", "Where the asymmetry is near 1, Vzz's sign and axis say little."]}, "run_times": {"this_property": ["r²SCAN single point with electric field gradients (11 atoms, 1,296 k-points): 18 s on 16 vCPUs (AMD EPYC).", "r²SCAN single point with electric field gradients (11 atoms, 588 k-points): 34 s on 4 vCPUs (AMD EPYC).", "r²SCAN single point (11 atoms, 588 k-points): 43 s on 4 vCPUs (AMD EPYC).", "Together these used 9.9 vCPU-minutes."]}}